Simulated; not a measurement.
{"formula": "LiV(PO4)F", "space_group": "P-1", "property": "magnetocrystalline anisotropy and orbital moments", "method": {"name": "r²SCAN with spin–orbit coupling, in the projected form, by second variation, without the spins' canting", "program": "dft", "known_error": "Our tests hardly cover such a crystal, and so don't give its error. r²SCAN has no unique form for spins that can tilt. On 60 random magnets with small cells, in the DFT code but with older PAW data and coarser k-meshes, the spin–orbit part in its multicollinear form, which we trust less, differed from the projected form's by a median of 21%, and had the other sign for 6."}, "notes": ["These values belong to the calculated collinear order, which may well not be the real one, and another order would have others.", "The anisotropy is for 0 K, and includes the dipolar energy. We haven't tested the orbital moments against measurements.", "An element's sites are numbered as they come in the structure.", "The remaining notes are on the crystal's structure and ground state.", "In our tests on oxides, the gap in r²SCAN with a U missed measured ones by 0.5 eV on average, and was about as often too wide as too narrow.", "r²SCAN+U can choose the wrong magnetic order, or give one to a crystal that really has none."], "caution": "Some of these results are doubtful; see the notes after them.", "structure": {"cell": {"a": 5.157, "b": 5.307, "c": 7.282, "alpha": 106.8, "beta": 108.91, "gamma": 97.96}, "sites": [["Li", "2i", 0.268, 0.6173, 0.1886], ["V", "1a", 0, 0, 0], ["V", "1b", 0, 0, 0.5], ["P", "2i", 0.3217, 0.6403, 0.7648], ["O", "2i", 0.1236, 0.6623, 0.8878], ["O", "2i", 0.2487, 0.7847, 0.6096], ["O", "2i", 0.3101, 0.3405, 0.6581], ["O", "2i", 0.3685, 0.2424, 0.0782], ["F", "2i", 0.1357, 0.9297, 0.2649]], "relaxed_in": "r²SCAN+U (U = 1 eV on V)", "starting_structure": "a calculated one from the Materials Project"}, "values": {"anisotropy_constant_MJ_per_m3": 0.025, "anisotropy_energy_meV_per_magnetic_atom": 0.013, "easy_axis": "[−0.06 1 0.07]", "hard_axis": "[0.10 0.26 1]", "direction_is_clear_of_the_known_error": false, "spin_magnetisation_T": 0.27, "orbital_moments_μB": {"spins along [−0.06 1 0.07]": {"V1": -0.034, "V2": -0.04}, "spins along [1 0.29 0.24]": {"V1": -0.038, "V2": -0.033}}}, "ground_state": {"method": "r²SCAN+U", "program": "dft", "energy_above_hull_meV_per_atom": 0, "magnetic_order": "ferromagnetic", "kind_of_order_is_decided_in_this_method": false}, "notes_on_the_results": {"notes": ["These values may be far off, even in sign, since it is an insulator whose V has 2 of one spin's d orbitals, and none of the other's, over 80% full.", "Spin–orbit coupling is added to the collinear state by second variation. In r²SCAN the spin moments within atomic spheres are V1 1.53, V2 1.55, F 0.03 μB. This calculation leaves out the U, so its moments and gap differ from the ground state's. Without spin–orbit coupling, and on a rough k-mesh, the gap is about 0.8 eV.", "The easiest direction comes out as [−0.06 1 0.07]. Spins along [1 0.29 0.24] cost 0.0134 meV per magnetic atom more, and along [0.10 0.26 1], the hardest, 0.1357. The barrier between the first two is K = 0.0247 MJ/m³. K is less than semilocal functionals usually miss by in an insulator, so which direction is easier isn't settled.", "In meV per magnetic atom, the energy along [1 0.29 0.24] less that along [−0.06 1 0.07] is made of +0.0131 from spin–orbit coupling in second variation and +0.0003 from the dipolar fields between the atoms (without a sample's shape). Half the change in each element's spin–orbit energy is Li +0.0000, V +0.0130, P +0.0002, O −0.0006, F +0.0006. That splits what two elements cause together equally between them, and would add up to the first part if second order were exact.", "Orbital moments are means over a site's atoms, projected on orthogonalised (Löwdin) atomic orbitals, in second variation, and positive where parallel to the atom's spin.", "The anisotropy field 2|K|/M would be 0.232 T and the hardness 0.66, but no field, magnetic hardness or energy product is given as a value, since K's sign isn't settled.", "The dipolar part is summed over the spin density of the run without spin–orbit coupling. It leaves out each atom's field on itself, taking an atom to be all the points that lie nearest to it. With touching spheres as the atoms, it would be +0.0005 meV per magnetic atom, in place of +0.0003.", "In its projected form, r²SCAN sees the spin density only along the direction that is being tested, so a tilt of the spins away from that direction has no exchange field. Symmetry lets the spins cant when they lie along some of these directions. The projected form leaves out the energy of that canting, which can exceed the whole anisotropy, and reverse its sign. Second variation in the multicollinear form, which includes canting but can also give an ion a false anisotropy, above all one of spin ½, would make the whole energy along [1 0.29 0.24] less that along [−0.06 1 0.07] −0.0038 meV per magnetic atom, in place of +0.0134, and [1 0.22 −0.73] the easiest direction.", "The finest k-mesh has 672 points, with a smearing of 0.05 eV. The directions are compared by their free energies at that smearing. The PAW data and the cutoff, of 627 eV, are the defaults of the DFT code.", "The remaining notes are on the crystal's structure and ground state.", "The magnetic order is undecided, since the lowest states are too close to rank with confidence.", "The gap depends on the order: in r²SCAN+U and on the same k-points, another state, with opposed spins and no net moment, has a gap that is 0.29 eV wider."]}, "run_times": {"this_property": ["r²SCAN single point, 2 runs (16 atoms, spin-polarised): 59 s (60 k-points) and 61 s (84 k-points) on 4 vCPUs (Intel Xeon).", "NumPy and SciPy, dipolar sum over the spin density: 24 s on 4 vCPUs (Intel Xeon).", "r²SCAN single point with force-theorem magnetic anisotropy, continued from the converged state, 2 runs (16 atoms, 84 k-points, 672-point k-mesh for the non-self-consistent bands, spin-polarised): 7.6 to 8.4 min each on 4 vCPUs (Intel Xeon).", "Together these used 74 vCPU-minutes."]}}